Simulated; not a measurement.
{"formula": "GeSe", "space_group": "I4/m", "property": "orbital make-up of the electronic states", "method": {"name": "r²SCAN+rVV10, with Löwdin's projections of the states", "program": "our DFT code", "known_error": "In our tests on 61 crystals, our DFT code and VASP agreed within 0.05 eV on a centre and 1 point on a share nine times in ten, but another choice of orbitals often changes a share by 10 to 60% of itself, and typically moves a centre by 0.1 eV, or by 0.3 for an early metal's d and 0.7 for a metal's p."}, "notes": ["Our DFT code projects the states on free atoms' orbitals, made orthogonal by Löwdin's method, and our own script averages over energy, so counts and shares are approximate.", "A shell's centre is the mean energy of the middle 80% of its filled states, over all its element's atoms, and its marks are the means around their 10% and 90% points. Its count includes its share of the bonds, so a formally empty shell has one too.", "Energies are from the valence-band top, and states are counted down to −17 eV. A shell may have gaps between its marks, so its centre is a mean and needn't be a level. Weight in a distant band can pull a mark far out, and the centre too.", "The shares of the highest filled and the lowest empty state are means over any states that are degenerate with them. Those within 0.3 eV can differ, since a flatter band nearby can outweigh that state.", "The rest of the states lies in shells that aren't named, such as most elements' outer s, or in no orbital, as between the atoms.", "These states are calculated without spin–orbit coupling, which would split Se 4p."], "caution": "The crystal's structure or ground state is in some doubt; see the notes after the results.", "values": {"filled_shells": {"Ge 4s": {"electrons_per_atom": 1.8, "centre_eV": -6.86, "lower_mark_eV": -10.8, "upper_mark_eV": -1.1}, "Ge 4p": {"electrons_per_atom": 2.0, "centre_eV": null, "lower_mark_eV": null, "upper_mark_eV": -0.9}, "Se 4p": {"electrons_per_atom": 4.3, "centre_eV": -2.9, "lower_mark_eV": -7.0, "upper_mark_eV": -0.7}}, "shares_within_0.3_eV_of_the_valence_band_top_percent": {"Se 4p": 58, "Ge 4s": 23, "Ge 4p": 17, "the rest": 3}, "shares_within_0.3_eV_of_the_conduction_band_bottom_percent": {"Ge 4p": 77, "Se 4p": 7, "Ge 4s": 6, "the rest": 10}, "shares_of_the_highest_filled_state_percent": {"Se 4p": 64, "Ge 4s": 24, "Ge 4p": 10, "the rest": 2}, "shares_of_the_lowest_empty_state_percent": {"Ge 4p": 79, "Ge 4s": 6, "Se 4p": 4, "the rest": 11}}, "structure": {"cell": {"a": 8.422, "c": 5.719}, "sites": [["Ge", "8h", 0.0594, 0.299, 0], ["Se", "8h", 0.2066, 0.5623, 0]], "relaxed_in": "r²SCAN+rVV10", "starting_structure": "a calculated one from the Alexandria database"}, "ground_state": {"method": "r²SCAN+rVV10", "program": "our DFT code", "energy_above_hull_meV_per_atom": 120, "magnetic_order": "none"}, "notes_on_the_results": {"notes": ["Part of Ge 4p lies far down, among the s bands, which pull its lower mark down to −12.2 eV, and can pull its centre too, which comes out at −3.80 eV, so neither is given as a value.", "The remaining notes are on the crystal's structure and ground state.", "The crystal lies 120 meV per atom above another structure of this formula, one from Alexandria in space group R-3m, whose strongest bonds, judged by their lengths, form layers.", "Another structure of this formula, a measured one (COD 1528768) in space group Pnma, whose strongest bonds, judged by their lengths, form layers, lies 91 meV per atom below the crystal.", "At its size, the gap in r²SCAN+rVV10 is typically 20 to 40% too narrow, by our tests, and can be under half the real one."]}, "run_times": {"this_property": ["Our DFT code, r²SCAN+rVV10 single point with density of states (8 atoms, 6×6×6 k-mesh, 12×12×12 k-mesh for the density of states): 35 s on 16 vCPUs (Intel Xeon)."]}}